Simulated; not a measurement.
{"formula": "C21H15FO2S", "space_group": "P2_1", "property": "band gap", "method": {"name": "HSE06, without phonons or spin–orbit coupling, but for the values that name the coupling", "program": "dft", "known_error": ""}, "notes": ["Coordinates of k are in the reciprocal axes of the conventional cell."], "structure": {"cell": {"a": 9.954, "b": 6.865, "c": 11.902, "beta": 108.58}, "sites": [["C", "2a", -0.0115, 0.0091, 0.078], ["C", "2a", 0.009, 0.0234, 0.8789], ["C", "2a", 0.036, 0.8363, 0.6293], ["C", "2a", 0.0712, 0.5173, 0.0437], ["C", "2a", 0.0931, 0.528, 0.2377], ["C", "2a", 0.1354, 0.0063, 0.122], ["C", "2a", 0.1564, 0.0244, 0.9247], ["C", "2a", 0.225, 0.5237, 0.2237], ["C", "2a", 0.2207, 0.0134, 0.0473], ["C", "2a", 0.3269, 0.4876, 0.8018], ["C", "2a", 0.3673, 0.5176, 0.3066], ["C", "2a", 0.362, 0, 0.5351], ["C", "2a", 0.3766, 0.0073, 0.0979], ["C", "2a", 0.3801, 0.0733, 0.6473], ["C", "2a", 0.3933, 0.4182, 0.916], ["C", "2a", 0.3915, 0.4425, 0.4209], ["C", "2a", 0.4084, 0.5691, 0.7384], ["C", "2a", 0.4453, 0.0793, 0.2118], ["C", "2a", 0.4602, 0.9273, 0.0345], ["C", "2a", 0.4727, 0.9331, 0.4993], ["C", "2a", 0.4833, 0.5802, 0.2731], ["H", "2a", 0.0403, 0.2181, 0.3816], ["H", "2a", 0.0754, 0.5004, 0.8637], ["H", "2a", 0.0738, 0.8413, 0.553], ["H", "2a", 0.1231, 0.8209, 0.7119], ["H", "2a", 0.1854, 0.993, 0.2169], ["H", "2a", 0.22, 0.0382, 0.8664], ["H", "2a", 0.2135, 0.4716, 0.7607], ["H", "2a", 0.2893, 0.1254, 0.6702], ["H", "2a", 0.3042, 0.3868, 0.4471], ["H", "2a", 0.3314, 0.3541, 0.9665], ["H", "2a", 0.3582, 0.6235, 0.6492], ["H", "2a", 0.3836, 0.1446, 0.262], ["H", "2a", 0.4106, 0.8652, 0.9472], ["H", "2a", 0.4529, 0.8737, 0.4113], ["H", "2a", 0.4661, 0.6369, 0.1847], ["O", "2a", 0.0595, 0.2192, 0.656], ["O", "2a", 0.2128, 0.5179, 0.1058], ["S", "2a", 0.053, 0.5651, 0.3701], ["F", "2a", 0.2297, -0.0073, 0.4559]], "relaxed_in": "r²SCAN+rVV10", "starting_structure": "a measured one from the Crystallography Open Database"}, "values": {"band_gap_eV": 3.57, "gap_type": "indirect", "valence_top_at": "zone-boundary point k = (0.5, 0, 0)", "conduction_bottom_at": "Γ", "least_direct_gap_eV": 3.63, "least_direct_gap_at": "zone-boundary point k = (0, 0, 0.5)", "band_gap_with_spin_orbit_eV": 3.57}, "ground_state": {"method": "r²SCAN+rVV10", "program": "dft", "energy_above_hull_meV_per_atom": 224, "band_gap_eV": 2.92, "magnetic_order": "none"}, "notes_on_the_results": {"notes": ["Spin–orbit coupling doesn't change the gap in r²SCAN on this structure, and so is taken not to change HSE06's.", "The remaining notes are on the crystal's structure and ground state.", "Its volume ends 5% smaller than in the measured structure from which it began. The calculation leaves out thermal and zero-point expansion."]}, "run_times": {"this_property": ["HSE06 single point with band energies (80 atoms, 12 k-points, bands at 7 k-points): 54 s on 32 vCPUs (AMD EPYC).", "r²SCAN single point, 2 runs (80 atoms): 12 s (12 k-points) and 38 s (54 k-points) on 16 vCPUs (Intel Xeon).", "r²SCAN single point with band energies, 2 runs (80 atoms, 12 k-points): 33 s (bands at 22 k-points) and 56 s (bands at 60 k-points) on 16 vCPUs (Intel Xeon).", "r²SCAN+SOC single point with band energies (80 atoms, 12 k-points, with a search for the band edges over many further k-points): 8.9 min on 16 vCPUs (Intel Xeon).", "Together these used 3.5 vCPU-hours.", "Of these, the runs added for a study of the band edges with spin–orbit coupling (methods run: r²SCAN, r²SCAN+SOC) used 3.0 vCPU-hours.", "A calculation may also rest on runs that weren't added for it."]}}